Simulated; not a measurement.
{"formula": "RbCdMnBr5", "space_group": "C2/c", "property": "band gap", "method": {"name": "HSE06, without phonons or spin–orbit coupling", "program": "dft", "known_error": "We have no test on such magnets, and in our tests on 44 magnetic insulators of 3d metals HSE06 missed the measured gap by 0.7 eV on average."}, "notes": ["Whether the gap is direct is judged in the zone of the magnetic cell, which is twice as large as the crystal's primitive cell and folds its bands.", "Excitations within a partly filled d shell can absorb light far below this gap.", "The remaining notes are on the crystal's structure and ground state.", "r²SCAN+U+rVV10 can choose the wrong magnetic order, or give one to a crystal that really has none."], "values": {"band_gap_eV": 3.79, "gap_type": "direct", "least_direct_gap_eV": 3.79, "sizes_of_the_largest_moments_within_atomic_spheres_μB": {"Mn": 4.43}}, "structure": {"cell": {"a": 9.227, "b": 12.519, "c": 9.769, "beta": 111.11}, "sites": [["Rb", "4e", 0, 0.3525, 0.25], ["Cd", "4a", 0, 0, 0], ["Mn", "4e", 0, 0.685, 0.25], ["Br", "4e", 0, 0.0821, 0.25], ["Br", "8f", 0.1205, 0.2025, 0.6079], ["Br", "8f", 0.1871, 0.4278, 0.9516]], "relaxed_in": "r²SCAN+U+rVV10 (U = 1.7 eV on Mn)", "starting_structure": "a calculated one from the Alexandria database"}, "ground_state": {"method": "r²SCAN+U+rVV10", "program": "dft", "energy_above_hull_meV_per_atom": 60, "band_gap_eV": 3.16, "magnetic_order": "antiferromagnetic"}, "run_times": {"this_property": ["HSE06 single point with band energies (32 atoms, 6 k-points, bands at 6 k-points, spin-polarised): 1.7 min on 32 vCPUs (Intel Xeon)."]}}